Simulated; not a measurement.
{"formula": "BiCdNpO6", "space_group": "P-31c", "property": "Bader charges", "method": {"name": "r²SCAN, with Bader's analysis of the density", "program": "our DFT code", "known_error": "In our tests on over 100 crystals, our DFT code's and VASP's mean charges of an element differed by 0.01 e in the median, and by about 0.3 e at most, in perchlorates, where our DFT code's match a calculation with all the electrons."}, "notes": ["A Bader charge is not an oxidation state: in a salt it's usually smaller, and in an alloy it also counts how the atoms share the space.", "Our own script averages the atoms' charges, and gives any maximum of the density on a bond between two like atoms of a non-metal or metalloid to those atoms.", "The values leave out spin–orbit coupling.", "The remaining notes are on the crystal's structure and ground state.", "Where empty 5f levels set the gap, that in r²SCAN can be far narrower than a hybrid functional's, and we haven't tested it against measurement.", "With spin–orbit coupling a gap in r²SCAN is usually too narrow, so it needn't be nearer the real one than the gap without."], "values": {"mean_charges_e": {"Bi": 2.1, "Cd": 1.37, "Np": 2.9, "O": -1.06}, "mean_basin_volumes_Å3": {"Bi": 18.0, "Cd": 14.7, "Np": 13.2, "O": 14.7}}, "structure": {"cell": {"a": 5.622, "c": 9.783}, "sites": [["Bi", "2b", 0, 0, 0], ["Cd", "2c", "1/3", "2/3", 0.25], ["Np", "2d", "2/3", "1/3", 0.25], ["O", "12i", 0.038, 0.3659, 0.6341]], "relaxed_in": "r²SCAN", "starting_structure": "a calculated one from the Alexandria database"}, "ground_state": {"method": "r²SCAN", "program": "our DFT code", "energy_above_hull_meV_per_atom": 103, "magnetic_order": "none"}, "run_times": {"this_property": ["Our DFT code, r²SCAN single point with Bader charges (18 atoms, 196 k-points): 27 s on 4 vCPUs (Intel Xeon)."]}}